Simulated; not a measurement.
{"formula": "Y2MnAlC", "space_group": "P4/mmm", "property": "magnetic ground state among collinear orders", "method": {"name": "r²SCAN", "program": "dft", "known_error": "On metals of V to Ni other than oxides and halides in our tests, it told rightly whether a magnet has a net moment or is an antiferromagnet in 82 of 96, made strong magnets' net moments 14% too large on average, and gave moments to 13 of 22 that have no magnetic order. Its competing phases and elements may have used any of our builds. Put on one zero, their energies agreed within 0.13 meV per atom in nine of ten, but about one magnetic run in fifty ended in another state."}, "notes": ["The moments are spins alone, and a site's is that within a sphere whose radius is about 0.4 of its atom's shortest bond.", "Plain r²SCAN's moments in the antiferromagnetic metals that we tested were about right where the measured ones are large, but 1 to 2 μB too high where those are about 2 μB or less. Plain r²SCAN also gives moments, small or large, to many metals that have no magnetic order."], "caution": "Some of these results are doubtful; see the notes after them.", "structure": {"cell": {"a": 4.949, "c": 3.959}, "sites": [["Y", "2e", 0, 0.5, 0.5], ["Mn", "1a", 0, 0, 0], ["Al", "1c", 0.5, 0.5, 0], ["C", "1b", 0, 0, 0.5]], "relaxed_in": "r²SCAN", "starting_structure": "a calculated one from the Open Quantum Materials Database"}, "values": {"magnetic_order": "antiferromagnetic", "kind_of_order_is_decided_in_this_method": true, "net_moment_μB_per_formula_unit": 0.0, "site_moments_μB": {"Mn": [3.02, -3.02], "Al": [0.06, -0.06]}, "list_of_orders": [{"order": "the ground state's order (spins opposed in all of the Mn–Mn pairs at 4.02 Å and none at 4.95 Å)", "energy_meV_per_magnetic_atom": -299}, {"order": "spins opposed in all of the Mn–Mn pairs at 4.02 Å and half at 4.95 Å", "energy_meV_per_magnetic_atom": -262}, {"order": "spins opposed in all of the Mn–Mn pairs at 4.02 Å and all at 4.95 Å", "energy_meV_per_magnetic_atom": -213}, {"order": "spins opposed in none of the Mn–Mn pairs at 4.02 Å and half at 4.95 Å", "energy_meV_per_magnetic_atom": -76}, {"order": "parallel spins", "energy_meV_per_magnetic_atom": 0}]}, "ground_state": {"method": "r²SCAN", "program": "dft", "energy_above_hull_meV_per_atom": 13}, "notes_on_the_results": {"notes": ["By their coarse meshes of k-points, the list's energies can be several meV off.", "Spins are opposed in all of the Mn–Mn pairs at 3.96 Å and in none at 4.95 Å. The spins form alternating (001) layers, 4.0 Å apart.", "This is the lowest state found from six collinear starts. The list's distances and energies, per Mn, are from rougher runs with fewer k-points, on the structure relaxed from parallel spins. With the two compared states relaxed and with the full k-points, this state lies 324 meV per Mn below parallel spins. The list leaves out further states, from +8.8 up."]}}